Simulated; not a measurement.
{"material": "amorphous Ge₁₇Si₁₅As₈Se₆₀", "nominal_atomic_percent": {"As": 8.0, "Ge": 17.0, "Se": 60.0, "Si": 15.0}, "how_its_cells_were_made": "A learned potential (a NEP) cooled 6 melts of about 100 atoms (starting temperature 1200 K) at 0.7 K/ps, under 0.3 GPa, and another, PET-MAD, annealed them. VASP, in r²SCAN+rVV10 without spin, then relaxed each glass's atoms and volume at 0 K. The melts were cooled under a load, which was chosen to bring six trial glasses near their measured densities. So fast a quench leaves more disorder than a real glass has, and the composition may really crystallise or unmix.", "cell": "Number 5 of 6. One cell's values scatter about the glass's.", "atoms_in_the_cell": {"As": 8, "Ge": 17, "Se": 60, "Si": 15}, "structure": {"method": "A learned potential's quench, last relaxed in r²SCAN+rVV10 by our DFT code.", "cubic_cell_side_angstrom": 14.34, "positions_angstrom": {"As": [[8.22, 10.56, 14.09], [3.1, 11.84, 2.42], [2.83, 9.69, 12.34], [7.5, 7.74, 3.84], [4.39, 9.48, 14.26], [0.7, 2.25, 13.59], [4.44, 11.93, 0.34], [8.39, 2.76, 5.5]], "Ge": [[6.72, 11.72, 1.32], [1.07, 13.76, 9.2], [4.09, 6.28, 4.39], [1.08, 8.64, 13.78], [8.4, 0.48, 9.0], [1.68, 6.45, 12.77], [6.34, 9.65, 12.81], [10.55, 14.33, 6.19], [4.94, 0.13, 9.33], [12.98, 14.08, 13.13], [2.71, 1.12, 3.4], [4.5, 10.04, 3.46], [10.49, 11.82, 4.39], [8.02, 11.65, 10.42], [3.5, 3.28, 10.73], [1.82, 13.07, 12.35], [12.35, 8.83, 4.63]], "Se": [[10.07, 5.86, 12.9], [4.21, 13.61, 3.6], [9.09, 2.27, 14.04], [8.73, 13.22, 5.11], [10.75, 4.33, 2.02], [0.35, 0.71, 3.55], [13.82, 12.63, 11.49], [8.55, 2.85, 9.11], [12.33, 13.01, 5.33], [3.39, 5.31, 14.01], [10.54, 11.38, 2.06], [5.38, 7.57, 2.82], [10.85, 13.1, 13.4], [14.0, 7.93, 9.89], [6.89, 7.99, 6.15], [4.92, 10.44, 7.47], [2.14, 5.38, 3.35], [6.67, 11.01, 3.6], [6.92, 7.55, 11.88], [13.75, 4.18, 5.14], [10.36, 7.72, 8.62], [7.29, 5.29, 0.66], [8.57, 8.5, 0.88], [13.47, 7.66, 6.35], [0.05, 4.92, 11.88], [12.8, 2.05, 12.73], [8.97, 5.09, 5.83], [8.07, 13.93, 11.15], [3.09, 7.57, 11.19], [9.82, 10.38, 11.32], [1.77, 10.99, 6.03], [12.29, 4.62, 8.83], [5.78, 11.08, 11.02], [10.22, 9.61, 5.27], [11.15, 0.64, 2.36], [12.26, 10.69, 8.46], [5.79, 3.45, 11.7], [5.35, 4.55, 5.39], [2.81, 2.41, 5.38], [10.74, 2.29, 5.6], [14.04, 1.56, 7.33], [13.74, 10.52, 3.66], [7.77, 2.39, 3.17], [1.99, 11.39, 9.74], [12.4, 7.38, 2.73], [8.43, 11.05, 8.16], [6.7, 14.1, 7.56], [3.55, 2.26, 1.45], [2.1, 0.88, 11.03], [0.58, 14.28, 0.24], [13.26, 9.56, 14.13], [2.9, 7.57, 5.97], [0.14, 3.8, 1.06], [10.63, 14.16, 8.54], [1.69, 8.54, 1.73], [4.6, 2.59, 8.51], [6.49, 5.75, 8.83], [1.39, 4.91, 8.27], [3.23, 13.95, 7.51], [7.76, 13.86, 1.05]], "Si": [[3.05, 11.7, 7.79], [9.68, 2.32, 1.93], [6.92, 5.77, 6.56], [10.02, 13.4, 1.17], [9.36, 4.46, 0.2], [10.18, 9.96, 9.1], [13.88, 3.85, 7.4], [3.65, 9.72, 5.71], [13.8, 9.01, 1.95], [8.15, 6.89, 13.65], [6.43, 3.56, 9.54], [12.49, 8.44, 8.25], [14.13, 5.66, 9.72], [0.56, 2.17, 5.28], [2.36, 4.21, 1.41]]}}, "density": {"method": "The volume that VASP's r²SCAN+rVV10 gave after the learned potential's quench.", "known_error": "It was about 4% under the measured density in 32 chalcogenide glasses and films.", "g_per_cm3": 3.94}, "thermal_conductivity": {"method": "Calculated by the harmonic theory of Allen and Feldman, in r²SCAN+rVV10 without spin, by our plane-wave PAW DFT code. That relaxed the cell's atoms again at its volume, to 0.003 eV/Å, and found its force constants by perturbation theory, at 300 eV and Γ. They were interpolated to 4×4×4 wavevectors, with the long-ranged forces of the Born charges. A mode's diffusivity sums its couplings to the others by the heat flux, and we gave that sum's delta function a Gaussian's standard deviation of 0.45 meV, which is four spacings of the lower half of the modes. The modes have Bose–Einstein statistics, and the structure is frozen at every temperature. Anharmonicity, the long free paths of sound waves, any electrons' heat and a film's interfaces are left out.", "known_error": "It usually reads low, and it failed its check on changes. For about 35 chalcogenide glasses and films at room temperature, it gave a median of about 0.75 of the measured value, and 0.6 to 1.15 for eight in ten. Most bulk selenides read about 0.7, as did Ge₂Sb₂Te₅, the best-measured film, while one laboratory's films and two Te-rich glasses mostly read high. It followed the changes among bulk Ge–Ga–Se glasses, but among like tellurides it did worse than assuming none. Other temperatures are unchecked, and many such glasses soften or crystallise below 600 K.", "at_300_k_w_per_m_k": 0.154, "along_x_y_and_z_at_300_k_w_per_m_k": [0.109, 0.184, 0.168], "by_temperature_w_per_m_k": {"100 K": 0.134, "150 K": 0.144, "200 K": 0.149, "250 K": 0.152, "300 K": 0.154, "400 K": 0.155, "500 K": 0.156, "600 K": 0.157}}, "dielectric_response": {"method": "Perturbation theory in r²SCAN+rVV10 by our DFT code, on one shifted k-point, with the ions' part from the harmonic modes at Γ. One soft mode can dominate that part in a cell.", "known_error": "These weren't checked against measurements, and defect levels in a quenched cell's gap can inflate them. In 99 chalcogenide cells the electronic constant was a median 6% above that of a method in VASP, and the static one 9%.", "electronic_dielectric_constant": 6.36, "static_dielectric_constant": 9.1, "mean_born_charges_e": {"As": 0.7, "Ge": 2.11, "Se": -1.29, "Si": 2.4}}, "run_times": ["r²SCAN+rVV10 relaxation, perturbation theory with a field and Allen–Feldman sums in our DFT code (100 atoms): 1,059 s on 16 vCPUs (AMD EPYC)."]}